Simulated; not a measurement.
{"formula": "Na2Ca2Ta3O10", "space_group": "I4/mmm", "property": "orbital make-up of the electronic states", "method": {"name": "r²SCAN, with Löwdin's projections of the states", "program": "our DFT code", "known_error": "In our tests on 61 crystals, our DFT code and VASP agreed within 0.05 eV on a centre and 1 point on a share nine times in ten, but another choice of orbitals often changes a share by 10 to 60% of itself, and typically moves a centre by 0.1 eV, or by 0.3 for an early metal's d and 0.7 for a metal's p."}, "notes": ["Our DFT code projects the states on free atoms' orbitals, made orthogonal by Löwdin's method, and our own script averages over energy, so counts and shares are approximate.", "A shell's centre is the mean energy of the middle 80% of its filled states, over all its element's atoms, and its marks are the means around their 10% and 90% points. Its count includes its share of the bonds, so a formally empty shell has one too.", "What a shell has below the lowest energy that is counted, as in the 2s bands of N, O and F, is left out, so its count can be short.", "Energies are from the Fermi level, and states are counted down to −12 eV. A shell may have gaps between its marks, so its centre is a mean and needn't be a level. Weight in a distant band can pull a mark far out, and the centre too.", "Densities of states are of both spins, and are converged to about 5%, except beside narrow peaks and in dips. Those at the Fermi level are averaged over about 0.1 eV, so beside a steep edge they take in its tail.", "The rest of the states lies in shells that aren't named, such as most elements' outer s, or in no orbital, as between the atoms. Most metals' empty p shells aren't projected on, so their neighbours' counts and shares take in part of that weight.", "The empty d shell of Ca is projected on for the shares, and not for the counts.", "The d shell of Ca is wide enough to take in part of the neighbours' states, so its weight at the Fermi level can be too high.", "These states are calculated without spin–orbit coupling, which would split Ta 5d."], "structure": {"cell": {"a": 3.951, "c": 28.393}, "sites": [["Na", "4e", 0, 0, 0.2883], ["Ca", "4e", 0, 0, 0.4228], ["Ta", "2a", 0, 0, 0], ["Ta", "4e", 0, 0, 0.1443], ["O", "4c", 0, 0.5, 0], ["O", "4e", 0, 0, 0.0688], ["O", "4e", 0, 0, 0.2092], ["O", "8g", 0, 0.5, 0.1337]], "relaxed_in": "r²SCAN", "starting_structure": "a calculated one from the Materials Project"}, "values": {"filled_shells": {"Ta 5d": {"electrons_per_atom": 2.6, "centre_eV": -7.54, "lower_mark_eV": -9.2, "upper_mark_eV": -2.6}, "O 2p": {"electrons_per_atom": 5.0, "centre_eV": -6.49, "lower_mark_eV": -8.8, "upper_mark_eV": -4.9}}, "states_at_the_fermi_level_per_eV_per_atom": 0.086, "mean_states_per_eV_per_atom_in_ranges_from_the_fermi_level": {"−1.5 to 0 eV": 0.039, "−0.3 to 0 eV": 0.068, "0 to 0.3 eV": 0.21, "0 to 1.5 eV": 0.33}, "shares_at_the_fermi_level_percent": {"Ta 5d": 79, "O 2p": 13, "Ca 3d": 5, "the rest": 3}, "states_at_the_fermi_level_per_eV_per_atom_of_its_element": {"Ca 3d": 0.036, "Ta 5d": 0.38, "O 2p": 0.019}}, "ground_state": {"method": "r²SCAN", "program": "our DFT code", "energy_above_hull_meV_per_atom": 73, "magnetic_order": "none"}, "notes_on_the_results": {"notes": ["Within 1.5 eV of the Fermi level the density of states, per eV and atom and averaged over about 0.1 eV, is highest (0.69) at +1.35 eV. Unaveraged, it is under 0.002, as in a gap or a very light band, from about −4.22 to −1.22 eV."]}, "run_times": {"this_property": ["Our DFT code, r²SCAN single point with density of states, 2 runs (17 atoms, 9×9×9 k-mesh, 17×17×17 k-mesh for the density of states): 40 to 43 s each on 16 vCPUs (AMD EPYC).", "Of these, the runs added for the analysis of the shells (methods run: r²SCAN) used 11 vCPU-minutes.", "Of these, the runs added for the analysis of the Fermi level (methods run: r²SCAN) used 11 vCPU-minutes.", "A calculation may also rest on runs that weren't added for it."]}}